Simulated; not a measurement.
{"formula": "TiPdCd", "space_group": "P4/nmm", "property": "electric field gradients and quadrupole couplings", "method": {"name": "r²SCAN", "program": "our DFT code", "known_error": "In our tests on 74 crystals, 83 quadrupole couplings of various elements lay typically 10% from the measured ones, and within 25% four times in five, though small ones can be far off."}, "notes": ["The gradients are for atoms at rest. Vzz is the tensor's principal value of largest size. A coupling is the size of eQVzz/h, for the isotope's tabulated quadrupole moment Q (Stone, IAEA, INDC(NDS)-0833, 2021).", "The gradient at Pd is what is left of large parts that cancel. In our repeats of gradients over 0.3 × 10²¹ V/m² that passed our other checks, our DFT code's and VASP's sizes differed by over a quarter at 3 of 36 sites of Pd and 12 of 55 of Pt."], "caution": "Some of these results are doubtful; see the notes after them.", "values": {"sites": {"Ti": {"Vzz_1e21_V_per_m2": 2.71, "asymmetry": 0.0, "Vzz_axis": "along c", "isotope": "49Ti", "quadrupole_coupling_size_MHz": 16.2, "highest_NQR_line_MHz": 3.47}, "Pd": {"Vzz_1e21_V_per_m2": -6.26, "asymmetry": 0.0, "isotope": "105Pd", "quadrupole_coupling_size_MHz": 100.0, "highest_NQR_line_MHz": 30.0}, "Cd": {"Vzz_1e21_V_per_m2": null}}}, "structure": {"origin_choice": 2, "cell": {"a": 3.125, "c": 10.59}, "sites": [["Ti", "2c", 0.25, 0.25, 0.0814], ["Pd", "2c", 0.25, 0.25, 0.7789], ["Cd", "2c", 0.25, 0.25, 0.3956]], "relaxed_in": "r²SCAN", "starting_structure": "a calculated one from the Alexandria database"}, "ground_state": {"method": "r²SCAN", "program": "our DFT code", "energy_above_hull_meV_per_atom": 0, "magnetic_order": "none"}, "notes_on_the_results": {"notes": ["In 10²¹ V/m², Vzz comes out as −0.02 (asymmetry 0.00) at Cd. That isn't given as a value, since it changes much with the k-points.", "At Pd, a coarser mesh of k-points may change the gradient by up to a quarter, or by 0.04 × 10²¹ V/m² where it is small."]}, "run_times": {"this_property": ["Our DFT code, r²SCAN single point with electric field gradients (6 atoms, 3,920 k-points): 10 s on 16 vCPUs (Intel Xeon).", "Our DFT code, r²SCAN single point with electric field gradients (6 atoms, 1,800 k-points): 16 s on 4 vCPUs (Intel Xeon).", "Together these used 3.7 vCPU-minutes."]}}